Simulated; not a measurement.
{"formula": "Ca3Hf3WN8", "space_group": "R-3m", "property": "band gap under pressure", "method": {"name": "r²SCAN, from cells of slightly less and more volume with the shape and atoms relaxed, at 0 K", "program": "dft", "known_error": "In our tests of r²SCAN on nine mostly stiff crystals without moments, the gap's dE/d ln V was on average 1.0 eV from the measured one and its dE/dP 7 meV per GPa, though a soft crystal's error per GPa can be many times that."}, "notes": ["The slopes leave out spin–orbit coupling, which can change them."], "values": {"gap_slope_with_pressure_meV_per_GPa": -8.5, "gap_slope_with_log_volume_eV": 1.45, "least_direct_gap_slope_with_log_volume_eV": 1.45, "hydrostatic_bulk_modulus_GPa": 170}, "structure": {"cell": {"a": 6.41, "c": 16.836}, "sites": [["Ca", "9d", 0.5, 0, 0.5], ["Hf", "9e", 0.5, 0, 0], ["W", "3a", 0, 0, 0], ["N", "6c", 0, 0, 0.2627], ["N", "18h", 0.1557, 0.8443, 0.0663]], "relaxed_in": "r²SCAN", "starting_structure": "a calculated one from the Alexandria database"}, "ground_state": {"method": "r²SCAN", "program": "dft", "energy_above_hull_meV_per_atom": 51, "band_gap_eV": 0.77, "band_gap_with_spin_orbit_eV": 0.72, "magnetic_order": "none"}, "notes_on_the_results": {"notes": ["With 2% less and more volume (steps of 0.02 in ln V), and the shape and atoms relaxed, the pressure changes by +3.55 and −3.27 GPa, which is a bulk modulus of 170 GPa. Each 1% of volume changes a by 0.29% and c by 0.41%.", "The r²SCAN gap changes by −30 meV when squeezed and by +28 meV when stretched, so dE/d ln V is 1.45 eV and dE/dP is −8.5 meV per GPa.", "The gap stays direct, so the least direct gap has nearly the same slope.", "The remaining notes are on the crystal's structure and ground state.", "At its size, the gap in r²SCAN is typically 20 to 40% too narrow, by our tests, and can be under half the real one."]}, "run_times": {"this_property": ["r²SCAN relaxation in a fixed cell, 5 runs (15 atoms, 6×6×6 k-mesh): from 8 s (1 step) to 13 s (3 steps) on 16 vCPUs, summing to 51 s.", "r²SCAN single point with band energies, 3 runs (15 atoms, 5×5×5 k-mesh): from 16 s (bands at 30 k-points) to 16 s (bands at 26 k-points) on 4 vCPUs (AMD EPYC), summing to 48 s.", "Together these used 17 vCPU-minutes."]}}